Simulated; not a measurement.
{"series": "A free film of α (corundum, R-3c) Al2O3 with (01-12) faces, 8 layers of cations thick, at its crystal's own lattice, with n × (H2O taken up) on each face of the cell", "what_changes": "the number n", "about": "These values are gathered from the members' own records, and the series may have further members that aren't given here. A pair of members is compared in the methods that have both. The methods disagree on it if two put it in opposite orders, each by more than any stated margin, and it's otherwise too close to tell if one is within that margin. Signs are counted likewise. A percentage is null where the mean size is within the margin. Agreement between methods doesn't show that they're right.", "quantities": [{"quantity": "the mean surface energy of its two faces, against free H2O at 0 K, in J/m²", "methods_and_checks": ["Single points, in VASP unless another code is named, on r²SCAN+rVV10 structures that the learned potential PET-MAD searched, at 0 K with static nuclei. One-shot HSE06 is HSE06's energy and levels on r²SCAN+rVV10's orbitals, without self-consistency. r²SCAN+rVV10's adsorption energies of water, with no vibrations, against 10 heats measured on oxides' powders: 39% off on average (our mark is 25%), and 10 are too large in size; the changes between them are 59% off (mark 50%), and 26 of 33 go the right way. This missed our marks. r²SCAN+rVV10's adsorption energies of water and ammonia, with no vibrations, against 6 from thermal desorption off single faces of TiO2 and MgO: 24% off on average (our mark is 25%), and 5 are too large in size; the changes between them are 40% off (mark 50%), and 6 of 6 go the right way. This met our marks. r²SCAN+rVV10's surface energies with water, against 7 measured on powders: 62% off on average (our mark is 25%), and 0 are too large in size; the changes between them are 92% off (mark 50%), and 13 of 17 go the right way. This missed our marks. A search with twice the effort, from another seed, found a lower form, by over 0.02 J/m², in 3 of 34 films with an ending or moved ions that keep their phase. The largest gain was 0.09 J/m², or 8% of their mean surface energy. The records give the forms so found, but a film with no such start may have missed as much."], "members": [{"member": "n = 1", "note": "It lies on another cut of the crystal than the one that breaks the fewest bonds, on which it ended higher or left its phase. Like films may lie on either cut, and a difference between them can be mainly due to that. The bare film that its change counts from lies on another cut of the crystal, so that change includes rearranging the film from one cut to the other.", "r²SCAN+rVV10": 0.696, "r²SCAN": 0.562, "PBEsol": 0.477, "LDA": 0.429, "one-shot HSE06": 0.577}, {"member": "n = 2", "r²SCAN+rVV10": -0.265, "r²SCAN": -0.3, "PBEsol": -0.441, "LDA": -0.793, "one-shot HSE06": -0.171}, {"member": "n = 3", "note": "It lies on another cut of the crystal than the one that breaks the fewest bonds, on which it ended higher or left its phase. Like films may lie on either cut, and a difference between them can be mainly due to that. The bare film that its change counts from lies on another cut of the crystal, so that change includes rearranging the film from one cut to the other.", "r²SCAN+rVV10": -0.78, "r²SCAN": -0.716, "PBEsol": -0.805, "LDA": -1.413, "one-shot HSE06": -0.427}], "agreement": {"margin": 0.02, "all methods": {"on_each_member's_sign": {"agree": 3, "disagree": 0}, "on_each_pair's_order": {"agree": 3, "disagree": 0}}, "r²SCAN against r²SCAN+rVV10": {"on_each_member's_sign": {"agree": 3, "disagree": 0}, "on_each_pair's_order": {"agree": 3, "disagree": 0}, "mean_difference": -0.035, "mean_absolute_difference_as_percent_of_the_mean_size": 13.4, "mean_absolute_difference_in_changes_between_members_as_percent_of_their_mean_size": 13.4}, "PBEsol against r²SCAN+rVV10": {"on_each_member's_sign": {"agree": 3, "disagree": 0}, "on_each_pair's_order": {"agree": 3, "disagree": 0}, "mean_difference": -0.14, "mean_absolute_difference_as_percent_of_the_mean_size": 24.1, "mean_absolute_difference_in_changes_between_members_as_percent_of_their_mean_size": 13.1}, "LDA against r²SCAN+rVV10": {"on_each_member's_sign": {"agree": 3, "disagree": 0}, "on_each_pair's_order": {"agree": 3, "disagree": 0}, "mean_difference": -0.476, "mean_absolute_difference_as_percent_of_the_mean_size": 82.0, "mean_absolute_difference_in_changes_between_members_as_percent_of_their_mean_size": 24.8}, "one-shot HSE06 against r²SCAN+rVV10": {"on_each_member's_sign": {"agree": 3, "disagree": 0}, "on_each_pair's_order": {"agree": 3, "disagree": 0}, "mean_difference": 0.109, "mean_absolute_difference_as_percent_of_the_mean_size": 32.5, "mean_absolute_difference_in_changes_between_members_as_percent_of_their_mean_size": 32.0}}}, {"quantity": "the film's energy over the compound's usual crystal, against free H2O at 0 K, in meV per cation", "methods_and_checks": ["Single points, in VASP unless another code is named, on r²SCAN+rVV10 structures that the learned potential PET-MAD searched, at 0 K with static nuclei. One-shot HSE06 is HSE06's energy and levels on r²SCAN+rVV10's orbitals, without self-consistency. r²SCAN+rVV10's adsorption energies of water, with no vibrations, against 10 heats measured on oxides' powders: 39% off on average (our mark is 25%), and 10 are too large in size; the changes between them are 59% off (mark 50%), and 26 of 33 go the right way. This missed our marks. r²SCAN+rVV10's adsorption energies of water and ammonia, with no vibrations, against 6 from thermal desorption off single faces of TiO2 and MgO: 24% off on average (our mark is 25%), and 5 are too large in size; the changes between them are 40% off (mark 50%), and 6 of 6 go the right way. This met our marks. r²SCAN+rVV10's surface energies with water, against 7 measured on powders: 62% off on average (our mark is 25%), and 0 are too large in size; the changes between them are 92% off (mark 50%), and 13 of 17 go the right way. This missed our marks. A search with twice the effort, from another seed, found a lower form, by over 0.02 J/m², in 3 of 34 films with an ending or moved ions that keep their phase. The largest gain was 0.09 J/m², or 8% of their mean surface energy. The records give the forms so found, but a film with no such start may have missed as much."], "members": [{"member": "n = 1", "note": "It lies on another cut of the crystal than the one that breaks the fewest bonds, on which it ended higher or left its phase. Like films may lie on either cut, and a difference between them can be mainly due to that. The bare film that its change counts from lies on another cut of the crystal, so that change includes rearranging the film from one cut to the other.", "r²SCAN+rVV10": 131.9, "r²SCAN": 106.5, "PBEsol": 90.5, "LDA": 81.4, "one-shot HSE06": 109.4}, {"member": "n = 2", "r²SCAN+rVV10": -50.3, "r²SCAN": -56.8, "PBEsol": -83.6, "LDA": -150.4, "one-shot HSE06": -32.4}, {"member": "n = 3", "note": "It lies on another cut of the crystal than the one that breaks the fewest bonds, on which it ended higher or left its phase. Like films may lie on either cut, and a difference between them can be mainly due to that. The bare film that its change counts from lies on another cut of the crystal, so that change includes rearranging the film from one cut to the other.", "r²SCAN+rVV10": -147.9, "r²SCAN": -135.7, "PBEsol": -152.8, "LDA": -267.9, "one-shot HSE06": -81.0}], "agreement": {"margin": 3.0, "all methods": {"on_each_member's_sign": {"agree": 3, "disagree": 0}, "on_each_pair's_order": {"agree": 3, "disagree": 0}}, "r²SCAN against r²SCAN+rVV10": {"on_each_member's_sign": {"agree": 3, "disagree": 0}, "on_each_pair's_order": {"agree": 3, "disagree": 0}, "mean_difference": -6.57, "mean_absolute_difference_as_percent_of_the_mean_size": 13.4, "mean_absolute_difference_in_changes_between_members_as_percent_of_their_mean_size": 13.4}, "PBEsol against r²SCAN+rVV10": {"on_each_member's_sign": {"agree": 3, "disagree": 0}, "on_each_pair's_order": {"agree": 3, "disagree": 0}, "mean_difference": -26.5, "mean_absolute_difference_as_percent_of_the_mean_size": 24.1, "mean_absolute_difference_in_changes_between_members_as_percent_of_their_mean_size": 13.0}, "LDA against r²SCAN+rVV10": {"on_each_member's_sign": {"agree": 3, "disagree": 0}, "on_each_pair's_order": {"agree": 3, "disagree": 0}, "mean_difference": -90.2, "mean_absolute_difference_as_percent_of_the_mean_size": 82.0, "mean_absolute_difference_in_changes_between_members_as_percent_of_their_mean_size": 24.8}, "one-shot HSE06 against r²SCAN+rVV10": {"on_each_member's_sign": {"agree": 3, "disagree": 0}, "on_each_pair's_order": {"agree": 3, "disagree": 0}, "mean_difference": 20.8, "mean_absolute_difference_as_percent_of_the_mean_size": 32.5, "mean_absolute_difference_in_changes_between_members_as_percent_of_their_mean_size": 32.0}}}, {"quantity": "the film's gap, in eV", "methods_and_checks": ["Single points, in VASP unless another code is named, on r²SCAN+rVV10 structures that the learned potential PET-MAD searched, at 0 K with static nuclei. One-shot HSE06 is HSE06's energy and levels on r²SCAN+rVV10's orbitals, without self-consistency. The crystals' ionisation energies in HSE06, one-shot or self-consistent, against 9 from photoemission on oxides and GaN: 7% off on average (our mark is 10%), and 3 are too large in size; the changes between them are 71% off (mark 50%), and 24 of 27 go the right way. This missed our marks. A search with twice the effort, from another seed, found a lower form, by over 0.02 J/m², in 3 of 34 films with an ending or moved ions that keep their phase. The largest gain was 0.09 J/m², or 8% of their mean surface energy. The records give the forms so found, but a film with no such start may have missed as much. With hydrogen on the faces, the levels depend on which of several nearly tied arrangements is lowest. In 33 of our first 94 watered films with several forms, those within 0.1 eV of each other differed by over 0.5 eV in the vacuum's step, and by up to 1.9 eV, or 30% of an ionisation energy. One-shot gaps are wider than self-consistent ones by 10% in TiO2, 32% in CeO2, and within 5% of them in our other compounds that had both."], "members": [{"member": "n = 1", "note": "It lies on another cut of the crystal than the one that breaks the fewest bonds, on which it ended higher or left its phase. Like films may lie on either cut, and a difference between them can be mainly due to that. The bare film that its change counts from lies on another cut of the crystal, so that change includes rearranging the film from one cut to the other.", "r²SCAN+rVV10": 5.32, "one-shot HSE06": 6.28}, {"member": "n = 2", "r²SCAN+rVV10": 6.07, "one-shot HSE06": 6.87}, {"member": "n = 3", "note": "It lies on another cut of the crystal than the one that breaks the fewest bonds, on which it ended higher or left its phase. Like films may lie on either cut, and a difference between them can be mainly due to that. The bare film that its change counts from lies on another cut of the crystal, so that change includes rearranging the film from one cut to the other.", "r²SCAN+rVV10": 5.27, "one-shot HSE06": 6.11}], "agreement": {"margin": 0.05, "one-shot HSE06 against r²SCAN+rVV10": {"on_each_member's_sign": {"agree": 3, "disagree": 0}, "on_each_pair's_order": {"agree": 2, "disagree": 0, "too_close_to_tell": 1}, "mean_difference": 0.867, "mean_absolute_difference_as_percent_of_the_mean_size": 15.6, "mean_absolute_difference_in_changes_between_members_as_percent_of_their_mean_size": 20.0}}}, {"quantity": "the crystal's ionisation energy through the film's faces, as their mean, in eV", "methods_and_checks": ["Single points, in VASP unless another code is named, on r²SCAN+rVV10 structures that the learned potential PET-MAD searched, at 0 K with static nuclei. One-shot HSE06 is HSE06's energy and levels on r²SCAN+rVV10's orbitals, without self-consistency. The crystals' ionisation energies in HSE06, one-shot or self-consistent, against 9 from photoemission on oxides and GaN: 7% off on average (our mark is 10%), and 3 are too large in size; the changes between them are 71% off (mark 50%), and 24 of 27 go the right way. This missed our marks. A search with twice the effort, from another seed, found a lower form, by over 0.02 J/m², in 3 of 34 films with an ending or moved ions that keep their phase. The largest gain was 0.09 J/m², or 8% of their mean surface energy. The records give the forms so found, but a film with no such start may have missed as much. With hydrogen on the faces, the levels depend on which of several nearly tied arrangements is lowest. In 33 of our first 94 watered films with several forms, those within 0.1 eV of each other differed by over 0.5 eV in the vacuum's step, and by up to 1.9 eV, or 30% of an ionisation energy. One-shot gaps are wider than self-consistent ones by 10% in TiO2, 32% in CeO2, and within 5% of them in our other compounds that had both."], "members": [{"member": "n = 1", "note": "It lies on another cut of the crystal than the one that breaks the fewest bonds, on which it ended higher or left its phase. Like films may lie on either cut, and a difference between them can be mainly due to that. The bare film that its change counts from lies on another cut of the crystal, so that change includes rearranging the film from one cut to the other.", "r²SCAN+rVV10": 7.23, "one-shot HSE06": 8.04}, {"member": "n = 2", "r²SCAN+rVV10": 6.78, "one-shot HSE06": 7.59}, {"member": "n = 3", "note": "It lies on another cut of the crystal than the one that breaks the fewest bonds, on which it ended higher or left its phase. Like films may lie on either cut, and a difference between them can be mainly due to that. The bare film that its change counts from lies on another cut of the crystal, so that change includes rearranging the film from one cut to the other.", "r²SCAN+rVV10": 6.19, "one-shot HSE06": 7.0}], "agreement": {"margin": 0.05, "one-shot HSE06 against r²SCAN+rVV10": {"on_each_member's_sign": {"agree": 3, "disagree": 0}, "on_each_pair's_order": {"agree": 3, "disagree": 0}, "mean_difference": 0.81, "mean_absolute_difference_as_percent_of_the_mean_size": 12.0, "mean_absolute_difference_in_changes_between_members_as_percent_of_their_mean_size": 0.0}}}, {"quantity": "the energy of the change from the bare film, against free H2O at 0 K, in eV for each (H2O taken up)", "methods_and_checks": ["Single points, in VASP unless another code is named, on r²SCAN+rVV10 structures that the learned potential PET-MAD searched, at 0 K with static nuclei. One-shot HSE06 is HSE06's energy and levels on r²SCAN+rVV10's orbitals, without self-consistency. r²SCAN+rVV10's adsorption energies of water, with no vibrations, against 10 heats measured on oxides' powders: 39% off on average (our mark is 25%), and 10 are too large in size; the changes between them are 59% off (mark 50%), and 26 of 33 go the right way. This missed our marks. r²SCAN+rVV10's adsorption energies of water and ammonia, with no vibrations, against 6 from thermal desorption off single faces of TiO2 and MgO: 24% off on average (our mark is 25%), and 5 are too large in size; the changes between them are 40% off (mark 50%), and 6 of 6 go the right way. This met our marks. r²SCAN+rVV10's surface energies with water, against 7 measured on powders: 62% off on average (our mark is 25%), and 0 are too large in size; the changes between them are 92% off (mark 50%), and 13 of 17 go the right way. This missed our marks. A search with twice the effort, from another seed, found a lower form, by over 0.02 J/m², in 3 of 34 films with an ending or moved ions that keep their phase. The largest gain was 0.09 J/m², or 8% of their mean surface energy. The records give the forms so found, but a film with no such start may have missed as much."], "members": [{"member": "n = 1", "note": "It lies on another cut of the crystal than the one that breaks the fewest bonds, on which it ended higher or left its phase. Like films may lie on either cut, and a difference between them can be mainly due to that. The bare film that its change counts from lies on another cut of the crystal, so that change includes rearranging the film from one cut to the other.", "r²SCAN+rVV10": -2.263, "r²SCAN": -2.112, "PBEsol": -2.059, "LDA": -2.434, "one-shot HSE06": -1.858}, {"member": "n = 2", "r²SCAN+rVV10": -1.861, "r²SCAN": -1.709, "PBEsol": -1.726, "LDA": -2.144, "one-shot HSE06": -1.496}, {"member": "n = 3", "note": "It lies on another cut of the crystal than the one that breaks the fewest bonds, on which it ended higher or left its phase. Like films may lie on either cut, and a difference between them can be mainly due to that. The bare film that its change counts from lies on another cut of the crystal, so that change includes rearranging the film from one cut to the other.", "r²SCAN+rVV10": -1.501, "r²SCAN": -1.35, "PBEsol": -1.335, "LDA": -1.743, "one-shot HSE06": -1.127}], "agreement": {"margin": 0.03, "all methods": {"on_each_member's_sign": {"agree": 3, "disagree": 0}, "on_each_pair's_order": {"agree": 3, "disagree": 0}}, "r²SCAN against r²SCAN+rVV10": {"on_each_member's_sign": {"agree": 3, "disagree": 0}, "on_each_pair's_order": {"agree": 3, "disagree": 0}, "mean_difference": 0.151, "mean_absolute_difference_as_percent_of_the_mean_size": 8.1, "mean_absolute_difference_in_changes_between_members_as_percent_of_their_mean_size": 0.1}, "PBEsol against r²SCAN+rVV10": {"on_each_member's_sign": {"agree": 3, "disagree": 0}, "on_each_pair's_order": {"agree": 3, "disagree": 0}, "mean_difference": 0.168, "mean_absolute_difference_as_percent_of_the_mean_size": 9.0, "mean_absolute_difference_in_changes_between_members_as_percent_of_their_mean_size": 9.1}, "LDA against r²SCAN+rVV10": {"on_each_member's_sign": {"agree": 3, "disagree": 0}, "on_each_pair's_order": {"agree": 3, "disagree": 0}, "mean_difference": -0.232, "mean_absolute_difference_as_percent_of_the_mean_size": 12.4, "mean_absolute_difference_in_changes_between_members_as_percent_of_their_mean_size": 14.7}, "one-shot HSE06 against r²SCAN+rVV10": {"on_each_member's_sign": {"agree": 3, "disagree": 0}, "on_each_pair's_order": {"agree": 3, "disagree": 0}, "mean_difference": 0.381, "mean_absolute_difference_as_percent_of_the_mean_size": 20.3, "mean_absolute_difference_in_changes_between_members_as_percent_of_their_mean_size": 5.2}}}, {"quantity": "the mean surface stress, in N/m", "methods_and_checks": ["Single points, in VASP unless another code is named, on r²SCAN+rVV10 structures that the learned potential PET-MAD searched, at 0 K with static nuclei. One-shot HSE06 is HSE06's energy and levels on r²SCAN+rVV10's orbitals, without self-consistency. It hasn't been checked against measurements. A search with twice the effort, from another seed, found a lower form, by over 0.02 J/m², in 3 of 34 films with an ending or moved ions that keep their phase. The largest gain was 0.09 J/m², or 8% of their mean surface energy. The records give the forms so found, but a film with no such start may have missed as much."], "members": [{"member": "n = 1", "note": "It lies on another cut of the crystal than the one that breaks the fewest bonds, on which it ended higher or left its phase. Like films may lie on either cut, and a difference between them can be mainly due to that. The bare film that its change counts from lies on another cut of the crystal, so that change includes rearranging the film from one cut to the other.", "r²SCAN+rVV10": 3.43}, {"member": "n = 2", "r²SCAN+rVV10": 0.5}, {"member": "n = 3", "note": "It lies on another cut of the crystal than the one that breaks the fewest bonds, on which it ended higher or left its phase. Like films may lie on either cut, and a difference between them can be mainly due to that. The bare film that its change counts from lies on another cut of the crystal, so that change includes rearranging the film from one cut to the other.", "r²SCAN+rVV10": 0.06}]}]}